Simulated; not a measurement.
{"material": "AlN with In on 8.33% of the cation sites, stress-free", "wanted": "its permittivity, stiffness and piezoelectric constants", "series": ["AlN with 4 X on cation sites, in a cell of 48 formula units, stress-free: the element X changes", "AlN with n In on cation sites, in a cell of 48 formula units, stress-free: the number n changes", "Wurtzites with 4 In on cation sites, in a cell of 48 formula units, stress-free: the host changes", "AlN with 4 In on cation sites, in a cell of 48 formula units, stress-free: the dopants' arrangement changes"], "method": "Plane-wave PAW DFT in our DFT code, at 0 K, in a neutral periodic cell of 48 formula units, Al44In4N48, with a smooth cutoff centred at 570 eV (510 in HSE06). Structures were searched with the learned potential PET-MAD, and relaxed on the forces of r²SCAN+rVV10. The cations are in one fixed quasi-random arrangement. The cell's a and c are relaxed, and it keeps its hexagonal shape. Values in r²SCAN, PBEsol, LDA and HSE06 are each relaxed again in that functional, on its own lattice. Gaps are between the last filled and the first empty level on four k-points that include Γ, after a search for lower electronic states. Optical permittivities and Born charges are by perturbation theory, on k-points that our DFT code refines. The ions' harmonic response, the stiffness and the Berry phases are by finite differences on the k-point (¼, ¼, ¼), and in HSE06 on those four points.", "definitions": "Permittivities are relative and at fixed strain, stiffnesses are at fixed field, and piezoelectric constants are the proper ones. All are those of one domain, with no part from moving walls, hopping defects or a change of phase. Axis 3 is c, from a cation to the anion that it bonds along c, and the tensors are averaged about it. d33f = e33/C33 and e31f = e31 − e33·C13/C33 are a clamped film's, kt² = e33²/(e33² + ε₀·ε33·C33), and the sound speed is the longitudinal one at open circuit. The effective polar frequency is that at which one vibration with all the Born charges' strength would give the ions' part of the permittivity. The shifts are means along axis 3, for a field or a strain along it, and linearity is tested only there. Coordinations are Hoppe's effective ones.", "known_errors": ["Mean errors of r²SCAN+rVV10 against measurements at room temperature, with marks that were set beforehand: undoped wurtzites' stiffness, 5% on 15 values (mark 10%); undoped wurtzites' piezoelectric constants, 17% on 6 values (mark 20%); undoped wurtzites' static permittivity, 8% on 5 values (mark 15%); AlScN's stiffness, 5% on 14 values (mark 10%) and 8% on 6 changes with doping (mark 50%); AlScN's piezoelectric constants e, 10% on 11 values (mark 20%) and 22% on 2 changes with doping (mark 50%); AlScN's piezoelectric constants d, 13% on 7 values (mark 30%); d33 in wurtzite alloys other than AlScN, 57% on 4 values (mark 30%), which misses; their gain in d33, 37% on 6 changes with doping (mark 50%); AlN alloys' coupling, 36% on 7 values (mark 30%) and 65% on 2 changes with doping (mark 50%), which misses; AlN alloys' sound speed, 6% on 5 values (mark 7%) and 20% on 3 changes with doping (mark 50%); AlN alloys' static permittivity, 19% on 8 values (mark 20%); wurtzites' optical permittivity, 12% on 11 values (mark 10%) and 37% on 5 changes with doping (mark 50%), which misses.", "For AlN and its alloys alone, the sizes were off by these amounts: static permittivity −35 to +15% (9 values); constants e −13 to +24% (14 values); constants d −22 to +28% (9 values); coupling −4 to +94% (7 values); stiffness −16 to +14% (19 values); optical permittivity −6 to −3% (3 values).", "Most alloys' measured values are films' or resonators', and laboratories differ by up to about half, so that error may not all be the method's. Strained films, GaN's piezoelectric constants and hosts other than AlN, GaN and ZnO weren't checked against measurements.", "Against denser k-meshes, in three alloys, the semilocal permittivities, stiffnesses and e33 moved by 0.2% at most, and the shears' e by under 2%.", "In 8 polar cells VASP, along our DFT code's patterns of shifts, differed on average by 12.6% in the ions' part of ε33, 1.2% in e33 and 0.3% in C33.", "In 12 nitride alloys, the standard deviation between two or three quasi-random arrangements was 0 to 8% in e33, 1 to 12% in d33f and 0 to 5% in ε33."], "phases": {"wurtzite": {"static_permittivity_33": {"r²SCAN+rVV10": 9.46, "r²SCAN": 9.5, "PBEsol": 10.12, "LDA": 9.83, "HSE06": 9.42}, "static_permittivity_11": {"r²SCAN+rVV10": 8.07, "r²SCAN": 8.1, "PBEsol": 8.59, "LDA": 8.38, "HSE06": 8.01}, "optical_permittivity_33": {"r²SCAN+rVV10": 4.58, "r²SCAN": 4.56, "PBEsol": 4.99, "LDA": 4.88, "HSE06": 4.47}, "optical_permittivity_11": {"r²SCAN+rVV10": 4.38, "r²SCAN": 4.37, "PBEsol": 4.76, "LDA": 4.66, "HSE06": 4.3}, "e33_C_per_m2": {"r²SCAN+rVV10": 1.44, "r²SCAN": 1.39, "PBEsol": 1.49, "LDA": 1.55, "HSE06": 1.45}, "e31_C_per_m2": {"r²SCAN+rVV10": -0.6, "r²SCAN": -0.57, "PBEsol": -0.63, "LDA": -0.65, "HSE06": -0.6}, "e15_C_per_m2": {"r²SCAN+rVV10": -0.34, "r²SCAN": -0.32, "PBEsol": -0.36, "LDA": -0.38, "HSE06": -0.34}, "d33_pm_per_V": {"r²SCAN+rVV10": 5.1, "r²SCAN": 4.9, "PBEsol": 5.9, "LDA": 5.8, "HSE06": 5.2}, "d31_pm_per_V": {"r²SCAN+rVV10": -2.2, "r²SCAN": -2.1, "PBEsol": -2.5, "LDA": -2.5, "HSE06": -2.2}, "d15_pm_per_V": {"r²SCAN+rVV10": -3.0, "r²SCAN": -2.8, "PBEsol": -3.5, "LDA": -3.6, "HSE06": -3.0}, "d33f_pm_per_V": {"r²SCAN+rVV10": 3.87, "r²SCAN": 3.75, "PBEsol": 4.32, "LDA": 4.27, "HSE06": 3.92}, "e31f_C_per_m2": {"r²SCAN+rVV10": -1.01, "r²SCAN": -0.97, "PBEsol": -1.08, "LDA": -1.13, "HSE06": -1.02}, "thickness_coupling_kt2_percent": {"r²SCAN+rVV10": 6.2, "r²SCAN": 5.9, "PBEsol": 6.7, "LDA": 7.1, "HSE06": 6.4}, "C33_GPa": {"r²SCAN+rVV10": 372, "r²SCAN": 371, "PBEsol": 345, "LDA": 362, "HSE06": 370}, "C11_GPa": {"r²SCAN+rVV10": 386, "r²SCAN": 384, "PBEsol": 358, "LDA": 376, "HSE06": 386}, "C12_GPa": {"r²SCAN+rVV10": 138, "r²SCAN": 135, "PBEsol": 133, "LDA": 140, "HSE06": 138}, "C13_GPa": {"r²SCAN+rVV10": 107, "r²SCAN": 104, "PBEsol": 105, "LDA": 111, "HSE06": 108}, "C44_GPa": {"r²SCAN+rVV10": 113, "r²SCAN": 114, "PBEsol": 103, "LDA": 107, "HSE06": 114}, "sound_speed_along_c_km_per_s": {"r²SCAN+rVV10": 10.31, "r²SCAN": 10.29, "PBEsol": 9.99, "LDA": 10.14, "HSE06": 10.29}, "gap_eV": {"r²SCAN+rVV10": 4.01, "r²SCAN": 4.02, "PBEsol": 3.36, "LDA": 3.6, "HSE06": 4.8}, "lattice_constants_A": {"r²SCAN+rVV10": [3.138, 5.037], "r²SCAN": [3.142, 5.044], "PBEsol": [3.146, 5.048], "LDA": [3.121, 5.008], "HSE06": [3.139, 5.032]}, "what_explains_them_in_r²SCAN+rVV10": {"c_over_a": 1.605, "mean_u": 0.3812, "least_and_most_buckling_of_a_column_A": [0.49, 0.65], "volume_per_cation_site_A3": 21.48, "density_g_per_cm3": 3.735, "by_element": {"Al": {"coordination": 4.0, "bond_A": 1.895, "bader_charge_e": 2.5, "born_charge_11_33_e": [2.55, 2.69], "shift_against_N_pm_per_MV_per_cm": 0.21, "shift_against_N_pm_per_percent_of_strain": 0.87}, "In": {"coordination": 4.0, "bond_A": 2.106, "bader_charge_e": 1.55, "born_charge_11_33_e": [2.61, 2.82], "shift_against_N_pm_per_MV_per_cm": 0.27, "shift_against_N_pm_per_percent_of_strain": 1.73}, "N": {"coordination": 3.9, "bond_A": 1.903, "bader_charge_e": -2.42, "born_charge_11_33_e": [-2.55, -2.7]}}, "effective_polar_frequency_11_33_per_cm": [655, 602], "ions'_part_of_the_permittivity_33": {"linear": 4.89, "between fields of ±1 MV/cm": 4.89}, "with_the_ions_clamped": {"e33_C_per_m2": -0.48, "C33_GPa": 461}, "ions'_part_of_e33_C_per_m2": {"linear": 1.92, "between strains of ±0.5%": 1.92}}}}, "changes": {"from": "AlN, stress-free", "the wurtzite phase's static permittivity along c": {"r²SCAN+rVV10": 0.31, "r²SCAN": 0.33, "PBEsol": 0.33, "LDA": 0.3, "HSE06": 0.27, "methods_agree_on_the_sign": "yes"}, "the wurtzite phase's e33, in C/m²": {"r²SCAN+rVV10": -0.07, "r²SCAN": -0.07, "PBEsol": -0.1, "LDA": -0.09, "HSE06": -0.08, "methods_agree_on_the_sign": "yes"}, "the wurtzite phase's d33 with its plane clamped, in pm/V": {"r²SCAN+rVV10": -0.05, "r²SCAN": -0.06, "PBEsol": -0.16, "LDA": -0.16, "HSE06": -0.1, "methods_agree_on_the_sign": "too close to tell"}, "the wurtzite phase's thickness coupling kt², in %": {"r²SCAN+rVV10": -0.6, "r²SCAN": -0.5, "PBEsol": -0.9, "LDA": -0.8, "HSE06": -0.7, "methods_agree_on_the_sign": "yes"}, "the wurtzite phase's C33, in GPa": {"r²SCAN+rVV10": -12, "r²SCAN": -13, "PBEsol": -9, "LDA": -9, "HSE06": -11, "methods_agree_on_the_sign": "yes"}}, "r²SCAN+rVV10_structure_of_the_wurtzite_phase": {"cell_A": [[9.415, 0.0, 0.0], [0.0, 10.871, 0.0], [0.0, 0.0, 10.073]], "fractional_positions": {"Al": "0.9989 0.0016 0.9998; 0.1653 0.2501 0.9997; 0.0010 0.1666 0.2497; 0.1619 0.4158 0.2464; 0.9957 0.9997 0.4996; 0.1619 0.2511 0.4996; 0.9999 0.1668 0.7492; 0.1612 0.4167 0.7548; 0.9984 0.5006 0.9998; 0.1647 0.7497 0.0006; 0.0023 0.6669 0.2496; 0.1626 0.9161 0.2453; 0.9951 0.4990 0.5001; 0.1616 0.7519 0.4995; 0.0010 0.6659 0.7494; 0.1626 0.9162 0.7551; 0.3326 0.0002 0.0002; 0.5007 0.2470 0.0050; 0.3307 0.1693 0.2465; 0.5028 0.4114 0.2464; 0.5047 0.2466 0.4951; 0.3313 0.1644 0.7541; 0.3308 0.5015 0.0057; 0.4983 0.7514 0.9962; 0.3299 0.6724 0.2473; 0.5005 0.9194 0.2456; 0.5029 0.7526 0.5052; 0.3290 0.6722 0.7544; 0.5017 0.9170 0.7549; 0.6683 0.0003 0.9995; 0.8337 0.2493 0.9994; 0.6690 0.1645 0.2494; 0.8363 0.4122 0.2500; 0.6721 0.9982 0.4994; 0.8336 0.2487 0.4990; 0.6684 0.1619 0.7490; 0.8375 0.4154 0.7505; 0.6697 0.4982 0.0013; 0.8368 0.7520 0.9961; 0.8369 0.9198 0.2491; 0.6747 0.4984 0.5020; 0.8359 0.7510 0.5046; 0.6702 0.6693 0.7501; 0.8352 0.9175 0.7502", "In": "0.3324 0.0000 0.4989; 0.5006 0.4136 0.7531; 0.3316 0.5015 0.4933; 0.6670 0.6683 0.2503", "N": "0.0001 0.0034 0.1880; 0.1647 0.2506 0.1874; 0.9989 0.1646 0.4404; 0.1468 0.4099 0.4323; 0.0003 0.0011 0.6900; 0.1671 0.2507 0.6911; 0.9999 0.1670 0.9384; 0.1653 0.4168 0.9442; 0.9976 0.5012 0.1884; 0.1644 0.7499 0.1880; 0.9982 0.6644 0.4407; 0.1477 0.9109 0.4322; 0.9998 0.4996 0.6900; 0.1643 0.7530 0.6899; 0.0008 0.6657 0.9380; 0.1645 0.9164 0.9440; 0.3310 0.0018 0.1921; 0.5010 0.2448 0.1919; 0.3313 0.1844 0.4329; 0.5194 0.4099 0.4362; 0.3312 0.9972 0.7100; 0.4995 0.2307 0.6827; 0.3331 0.1680 0.9431; 0.4987 0.4157 0.9626; 0.3327 0.5012 0.1976; 0.4850 0.7589 0.1809; 0.3338 0.6877 0.4345; 0.5180 0.9106 0.4331; 0.3159 0.5094 0.7025; 0.4990 0.7508 0.6952; 0.3314 0.6675 0.9426; 0.5013 0.9184 0.9424; 0.6690 0.9996 0.1881; 0.8351 0.2474 0.1894; 0.6702 0.1628 0.4386; 0.8344 0.4140 0.4391; 0.6682 0.9967 0.6898; 0.8327 0.2491 0.6896; 0.6667 0.1668 0.9393; 0.8343 0.4152 0.9391; 0.6705 0.4845 0.1863; 0.8505 0.7593 0.1830; 0.6684 0.6660 0.4604; 0.8342 0.9148 0.4395; 0.6833 0.5065 0.6886; 0.8369 0.7524 0.6935; 0.6676 0.6664 0.9422; 0.8339 0.9184 0.9385"}}, "run_times": ["one phase's search with PET-MAD, and its r²SCAN+rVV10 relaxations in our DFT code (96 atoms): 124 s on 4 vCPUs (AMD EPYC).", "one phase's search with PET-MAD, and its r²SCAN+rVV10 relaxations in our DFT code (96 atoms): 125 s on 8 vCPUs (AMD EPYC).", "r²SCAN+rVV10 relaxations and responses to fields and strains, for 1 phase, in our DFT code (96 atoms): 89 s on one H200.", "the phases relaxed again in r²SCAN, in our DFT code, with steps from PET-MAD (96 atoms): 51 s on 4 vCPUs (AMD EPYC).", "r²SCAN relaxations and responses to fields and strains, for 1 phase, in our DFT code (96 atoms): 35 s on one H100.", "the phases relaxed again in PBEsol, in our DFT code, with steps from PET-MAD (96 atoms): 30 s on 4 vCPUs (AMD EPYC).", "PBEsol relaxations and responses to fields and strains, for 1 phase, in our DFT code (96 atoms): 33 s on one H100.", "the phases relaxed again in LDA, in our DFT code, with steps from PET-MAD (96 atoms): 30 s on 4 vCPUs (AMD EPYC).", "LDA relaxations and responses to fields and strains, for 1 phase, in our DFT code (96 atoms): 28 s on one H100.", "HSE06 relaxations and responses to fields and strains, for 1 phase, in our DFT code (96 atoms): 103 s on one H100."]}